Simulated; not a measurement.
{"formula": "SrCa(CO3)2", "space_group": "Pmc2_1", "property": "point defect", "of": {"defect": "Ca vacancy"}, "method": {"name": "r²SCAN supercell at one k-point, searched from several starting structures in PBEsol, corrected for its size, and set against HSE06's band edges", "program": "VASP 6.6.1, with our DFT code for the band edges and the permittivity, and pydefect 0.10.1 for the correction", "known_error": "This sort of defect wasn't checked systematically, but donors' levels deeper than 0.1 eV were 0.4 eV from measured ones on average, and anion vacancies' 0.6 eV, and localised holes were up to 0.8 eV too deep; formation energies were 0.5 eV off for Schottky and Frenkel pairs, nearly all in halides, and a like calculation of neutral oxygen vacancies was 0.8 eV off."}, "notes": ["Charges from +2 to −2 were calculated, in a supercell of 80 atoms whose images lie 10.5 Å apart. There, at one mean-value k-point, away from Γ, VASP relaxed 33 defect structures with PBEsol, and then, with r²SCAN, the best at each charge that the defect held. A relaxation stops, often at its first step in the second functional, once it is predicted to gain under 4 meV more in the first or 8 meV in the second, and that gain is counted. One that runs out of steps may have up to 50 meV left. The size correction (after Kumagai and Oba) uses a static permittivity of 6.3 to 9.4 by axis.", "The remaining notes are on the crystal's structure and ground state.", "The gap in r²SCAN is typically 20 to 30% too narrow, by our tests."], "caution": "Some of these results are doubtful; see the notes after them.", "values": {"host_band_gap_eV": 6.79, "stable_charges": [0, -1, -2], "further_charges_may_be_stable": true, "transition_levels": [{"charges": "0/-1", "above_valence_band_eV": null, "below_conduction_band_eV": null}, {"charges": "-1/-2", "above_valence_band_eV": 2.42, "below_conduction_band_eV": 4.36, "kind": "hole localised at the defect"}], "formation_energy_with_fermi_level_at_valence_band_top_eV": {"0": null, "-1": 3.72, "-2": 6.15}, "formation_energy_with_fermi_level_in_mid_gap_eV": -0.64, "growth_for_these_energies": {"favours_the_defect": "most", "chemical_potentials_from_elements_at_0_K_eV": {"Ca": -6.97}, "in_equilibrium_with": ["O₂ gas at 1000 K and 1 bar", "solid CaCO₃ from the Materials Project", "solid CO₂ from the Materials Project"]}, "opposite_growth": {"chemical_potentials_from_elements_at_0_K_eV": {"Ca": -3.57}, "in_equilibrium_with": ["elemental C", "solid CaCO₃ from the Materials Project", "solid CaO from the Materials Project"], "adds_to_formation_energy_eV": 3.4}, "unpaired_electrons": {"-1": 1, "-2": 0}, "capture_of_a_carrier": {"charge_before": -1, "captures": "electron", "zero_phonon_line_eV": 4.36, "relaxation_energy_eV": 1.22, "mean_phonon_energy_meV": 77, "huang_rhys_factor": 15.9, "classical_barrier_to_nonradiative_capture_eV": 2.02, "emission_peak_if_radiative_eV": 3.14, "emission_width_at_300_K_eV": 0.76}}, "structure": {"cell": {"a": 5.246, "b": 6.393, "c": 7.343}, "sites": [["Sr", "2a", 0, 0.1115, 0], ["Ca", "2b", 0.5, 0.4823, 0.2947], ["C", "2a", 0, 0.4139, 0.5835], ["C", "2b", 0.5, 0.0383, 0.3222], ["O", "2a", 0, 0.2436, 0.6702], ["O", "2b", 0.5, 0.1504, 0.881], ["O", "4c", 0.211, 0.4923, 0.041], ["O", "4c", 0.2884, 0.1372, 0.2967]], "relaxed_in": "r²SCAN", "starting_structure": "a calculated one from the Materials Project"}, "ground_state": {"method": "r²SCAN", "program": "our DFT code", "energy_above_hull_meV_per_atom": 3, "magnetic_order": "none"}, "notes_on_the_results": {"notes": ["Aligned by the mean electrostatic potential, HSE06's valence-band top lies 0.88 eV below r²SCAN's, and its conduction-band bottom 0.43 eV above r²SCAN's, whose gap is 5.48 eV with the supercell's settings. Unless it is said below, a deep level stays put while those edges move, so its depth changes by that edge's shift.", "The level (0/−1) isn't given: a further hole may well be held like the one before it, but this method can't show how deeply. At the level (−1/−2) the hole is localised on and around one O (one with 1 C and 2 Sr neighbours). Its energy is taken from the orbital that it empties, in the distorted cell with that orbital filled, since r²SCAN would spread it out, and moves with the valence-band top from r²SCAN to HSE06. It isn't known whether the defect can turn positive.", "At a charge of −2, its 7 nearest O (at first 2.37 to 2.47 Å away) move by 0.1 to 0.5 Å outwards, and its nearest C (at first 2.85 Å away) moves by under 0.05 Å on average. At a charge of −1 the defect has the localised hole. 41% of its orbital is on one O, with 56% in all on two more O nearby. The first O's bond to C, of 1.28 Å, hardly changes, and its 2 bonds to Sr, of 2.50 to 2.60 Å, lengthen by between 0.17 and 0.25 Å.", "At a charge of 0 it or the atoms near it can rearrange, but the best such structure that was found misses being stable by 0.62 eV where it comes nearest: one O atom nearby moves 1.5 Å, and then has 1 C at 1.41 Å and 1 O at 1.48 Å.", "These energies put the crystal 3 meV per atom above its competing phases of other formulas, which is within the functional's error, so it is taken as level with them, which narrows the chemical potentials' range or fixes them.", "At a charge of −1 the defect can capture an electron from the conduction-band bottom, which frees 4.36 eV. The atoms then move, by 3.7 amu^½ Å in mass-weighted distance, and give 1.22 eV to phonons, so the emission peaks at 3.14 eV. Of that relaxation, 0.44 eV is the correction for the cell's size, mostly for the ions' polarisation beyond it. The motion and its forces are only those within the cell. By the forces that set off that motion, the phonons' mean energy is 77 meV, and so the Huang–Rhys factor is 16. That makes the band 0.72 eV wide at half its height in the cold, and 0.76 eV at 300 K. The two states' parabolas cross 2.0 eV up, which is the classical barrier to capture without light. Any error in HSE06's gap passes into these energies. Stiff modes rule the phonons' mean energy, so the Huang–Rhys factor is a lower bound. The electron is taken from its band's edge, though by this method it first traps itself in this crystal, by 1.77 eV, which would lower the zero-phonon line by as much. In our tests in GaN, this method's emission peaks were 0.15 to 0.9 eV too low.", "At a charge of +2 and 0 at least one starting structure didn't settle, or rearranged the whole cell, and is left out. At a charge of 0 or above, the vacancy's holes can bond the anions around it in many ways. So further starting structures brought those anions together, or moved one towards the empty site. The most promising new structures, if any, were also relaxed in r²SCAN, and count where it finds them clearly lower. A still lower one isn't ruled out.", "These further numbers aren't settled. A state at a charge of +1 isn't counted, since this method can't put a further, loosely held hole on the same footing as the trapped first one. If it is counted, then by r²SCAN's own states, at +2, +1, 0, −1 and −2, without the trapped one, (+1/0) lies 0.01 eV above the valence-band top, and (0/−1) lies 0.36 eV above the valence-band top. A carrier in a wide orbital is counted from its band edge there, and moves with it from r²SCAN to HSE06. The energy of so spread a hole depends on the cell. At its one k-point, the perfect crystal's highest filled level lies 0.03 eV below the valence-band top.", "With the Fermi level at the conduction-band bottom, Sr on Ca's site and a distant vacancy of Sr together cost 3.1 eV less, so there this vacancy may turn into such a pair. By this method a hole also traps itself in the perfect crystal, by 0.97 eV, so no more than the rest of its depth binds it to the defect.", "These numbers aren't settled, and are only for information. With the Fermi level at the valence-band top, the formation energy came out at 3.47 eV or less at a charge of 0. A bound isn't a run's energy, but that of the next charge with a weakly bound carrier added.", "With the Fermi level at the valence-band top, the formation energy is 4.23 eV at a charge of +2. By these runs that charge is never stable, and in a larger cell the defect may not keep it.", "O₂ is taken as no richer than at 1000 K and 1 bar, and all else is at 0 K. With the Fermi level less than 3.71 eV below the conduction-band bottom its energy is below zero, so it would form until it had pushed the Fermi level back.", "Only the nearest neighbours are listed, so longer bonds may be left out. HSE06 often makes so wide a gap too narrow, by a few tenths of an eV or, in the widest, by over 2 eV, so levels may lie further from one edge or both than is given, and one just inside the true gap may be missed. The edges' error also passes into the formation energies of charged states, and of those with a shallow or localised carrier."]}, "run_times": {"this_property": ["Our DFT code, r²SCAN single point (20 atoms, 54 k-points): 20 s on 4 vCPUs (AMD EPYC).", "Our DFT code, HSE06 single point with band energies (20 atoms, 24 k-points, bands at 2 k-points): 55 s on 16 vCPUs (AMD EPYC).", "Our DFT code, r²SCAN single point with band energies (20 atoms, 72 k-points, bands at 4 k-points): 20 s on 4 vCPUs (AMD EPYC).", "Our DFT code, r²SCAN DFPT Γ-point phonons, permittivity and Born charges with their ground state (20 atoms, 54 k-points, further k-points of its own for the field's response): 51 s on 16 vCPUs (AMD EPYC).", "pydefect, finite-size charge corrections, 29 runs: 2 to 5 s each on 4 vCPUs, summing to 70 s.", "Its runs, timed or not, include those on the perfect crystal, and any on an element, but not those behind its hull of competing phases."]}}